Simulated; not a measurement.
{"formula": "MgGa2Br4", "space_group": "C2/m", "property": "refractive index and optical absorption", "method": {"name": "r²SCAN+rVV10 by independent particles, moved to HSE06's gap, without excitons, local fields, phonons or spin–orbit coupling", "program": "dft", "known_error": "In our tests on 54 crystals with direct gaps over 1.2 eV, it missed the refractive index measured below the gap by 3% on average, while Abbe numbers were about a quarter too high, and absorption near the edge was often only half the measured."}, "notes": ["Local fields would lower the index and the absorption most for light polarised perpendicular to its layers. In our tests on four layered semiconductors, that index less the one within the layers was 0.2 to 0.6 too high, so a large birefringence may be half the real one, and a small one many times too small or of the wrong sign.", "The onsets share the error of HSE06's gap. In our tests on 31 oxides and halides of Zn, Cd, Ga, In, Ge, Sn or Sb, HSE06's gap was nearly always narrower than the measured one, by 0.55 eV on average.", "Coordinates of k are in the reciprocal axes of the conventional cell.", "The remaining notes are on the crystal's structure and ground state.", "The gap of a halide in r²SCAN+rVV10 is typically 25 to 35% too narrow, by our tests."], "structure": {"cell": {"a": 13.571, "b": 3.926, "c": 9.222, "beta": 127.44}, "sites": [["Mg", "2a", 0, 0, 0], ["Ga", "4i", 0.427, 0, 0.305], ["Br", "4i", 0.09, 0, 0.3474], ["Br", "4i", 0.3415, 0, 0.9331]], "relaxed_in": "r²SCAN+rVV10", "starting_structure": "a calculated one from the Alexandria database"}, "values": {"refractive_index_at_long_wavelengths": 2.21, "electronic_permittivity": 4.9, "refractive_index_at_589_nm": 2.35, "refractive_index_at_589_nm_by_polarisation": {"along b": 2.22, "at 7° from a": 2.23, "nearly perpendicular to the ab plane": 2.59}, "birefringence_at_long_wavelengths": 0.232, "birefringence_at_589_nm": 0.363, "abbe_number": 11, "onset_of_direct_absorption_at_1_per_μm_eV": 3.43, "onset_above_band_gap_eV": 0.18, "onset_of_direct_absorption_at_10_per_μm_eV": 3.49, "direct_absorption_at_589_nm_per_μm": 0, "efficiency_of_an_ideal_solar_cell_0.5_μm_thick_by_direct_absorption_percent": 1.5}, "ground_state": {"method": "r²SCAN+rVV10", "program": "dft", "energy_above_hull_meV_per_atom": 88, "magnetic_order": "none"}, "notes_on_the_results": {"notes": ["Every transition is moved up by 0.41 eV, which makes the least direct gap 3.43 eV, as in HSE06. The band gap in HSE06 is 3.24 eV, and without phonons nothing is absorbed between the two.", "The transition across r²SCAN+rVV10's least direct gap, at a point near k = (0.42, 0, −0.25), is allowed: its Kane energy 2|p|²/m is 2.07 eV, as a mean over polarisations.", "Some polarisation reaches 1 per μm at 3.43 eV, and at 3.67 eV all of them do, a spread of 0.25 eV. The first polarisation lies nearly perpendicular to the ab plane and the last along b, 90° apart.", "Up to 10 eV, the mean ε₂, smoothed by 0.1 eV, has peaks of 6.8 at 3.7 eV, 7.4 at 5.7 eV and 7.6 at 6.4 eV."]}, "run_times": {"this_property": ["HSE06 single point with band energies (7 atoms, 60 k-points, bands at 12 k-points): 15 s on 16 vCPUs (Intel Xeon).", "r²SCAN+rVV10 single point with independent-particle optics (7 atoms, 96 k-points, 48-point k-mesh for the optics, 68 bands, k·p interpolation between the k-points): 49 s on 4 vCPUs (Intel Xeon).", "r²SCAN+rVV10 single point with independent-particle optics (7 atoms, 96 k-points, 1 k-point for the optics, 16 empty bands): 31 s on 4 vCPUs (Intel Xeon).", "Together these used 9.3 vCPU-minutes."]}}